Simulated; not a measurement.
{"film": "Ru", "face": "Ru(0001)", "precursor": "Ru(CO)5", "co_reactants": ["NH3"], "about": "A calculated cycle of thermal atomic layer deposition (ALD), in growth on one face of the film itself, so it says nothing of nucleation on another material. Its values are calculated, and use a measurement only where they say so. The precursor and the process may never have been tried, and volatility wasn't calculated. * marks an adsorbed species, (g) a gas and (s) a solid. Formulas show which atoms are joined, and no multiple bonds.", "caveat": "In rev-vdW-DF2's tests of this slab with Cl, CO and an adatom, a finer k-mesh than the energies' moved an energy of adsorption by up to 0.01 eV (0.5%), a wider cell (where the site was the same) by 0.01 eV (0.6%), and more held layers by 0.07 eV (3.3%), where the percentages are of those energies' mean size.", "series": ["Thermal ALD on Ru(0001) with NH3, in which the metal's precursor changes", "Thermal ALD on Ru(0001) from Ru(CO)5, in which the co-reactant changes", "Thermal ALD from Ru(CO)5 and NH3, in which the film or its face changes"], "conditions": "Ru(CO)5 at 10 Pa for 2 s, then NH3 at 100 Pa for 10 s, each followed by 5 s in vacuum.", "method": {"slab": "The slab was cut from the crystal at rev-vdW-DF2's lattice (a = 2.711, c = 4.276 Å), and is 6.4 Å thick, with its lowest 50% of atoms held.", "dft": "Plane-wave PAW DFT in our DFT code. Each adsorbed fragment and each step was calculated alone on a slab about 11 to 14 Å wide. Learned potentials proposed poses and paths, and rev-vdW-DF2 gave the structures and the adsorbates' harmonic vibrations. r²SCAN+rVV10, optB88-vdW and RPBE are single points on those. optB88-vdW is close kin to rev-vdW-DF2, so their agreement shows little. RPBE has no dispersion, and can leave a molecule unbound on those structures, which acts as a false barrier to its landing, so its kinetics means little for bulky precursors.", "network": "The steps were listed by rule: the loss of each ligand, the scissions of small fragments, chosen transfers of H and of ligands, and the ways to volatile products. A step outside that list may be faster. A metal complex or silane that any of our cycles doses is taken only in the pose in which it lands, even where a step makes it on the face. Some have a form that is lower by 0.2 to about 2 eV, so such a step can be far too slow. No step here joins C* to C2*, which can matter. ", "rates": "Harmonic transition-state theory, on the adsorbates' own modes less a saddle's lowest, with those under 50 cm⁻¹ raised to that, and ideal gases with their full entropy. There's no tunnelling, and equivalent paths count once. Diffusion and a molecule's landing in its adsorbed state are assumed to have no barrier. An atom joins or leaves a solid, with no barrier, as a bare adatom. On a flat face a lone one usually lies well above the solid, so the last ligand may leave more easily at a real step or island. A metal atom can also do so with one of the face's O, as at a kink, and in a further run with one halogen. Either can give etching, which may or may not be real. Where DFT's layers of a compound film's own elements, or of Al or Zn, gather into islands, atoms also pass straight between those and the solids, which can speed etching as well as growth, though a step's values are a lone adatom's. Other atoms first have to leave theirs.", "simulation": "Our own mean-field rate equations, with 15 sites a nm² and nothing fitted to measurements, ran from the clean face for up to 100 cycles. Residues can go on building up for thousands, so even a growth that isn't marked as still changing may later fall, or stop. By-products never return, one with a metal, Si or B but no C or H leaves no faster than its vapour pressure in that functional allows (where it isn't also a reactant, and the calculated solids and 100 Pa of O2 can make it up; RPBE's is often many powers of ten above the others', and can give false etching), and the face keeps its structure. In a cycle, residues stay on top and block the face, and a solid that their chemical potentials favour is only noted. The precursor was also run by itself, on the steps that all its cycles on this face share, and once more with its metal's carbides, nitrides, oxides and phosphides free to grow and one atomic layer of the film within reach. Any carbon of its own can also become graphite, with no barrier, in a third such run, and in no other. In those three its own O, and its N except on a nitride, are crowded as its other fragments are. No other solid has a surface of its own, so the model can miss the growth of an oxide that ends a real window. The cycles ended sooner only where they repeated exactly, or were very slow to integrate. Any others are marked as still changing if their deposit varied by over 5% plus 0.005 atoms a nm² in the last 30, unless they swing. A swing's mean can depend on the time steps. Bare foreign adatoms that are under 1e-20 a site name no solid, unless the face also holds islands of them, or bare carbon chains.", "crowding": "A fragment's binding weakens as in DFT's layers of it, or of one with the same two or more atoms other than H, and steeply beyond the densest, which a small cell can make too sharp for a large ligand. Any other, and NH3, is raised by the layer's spreading pressure times its van der Waals footprint, and if it's volatile by at most its binding. Any attraction in DFT's layers is left out, unless single atoms gather into islands. A gas with a calculated vapour pressure counts as volatile above 1e-4 Pa, a sharp switch that can itself start or stop the growth. Only this cycle's own layers lend their curves, so another cycle on this face may crowd the same fragment differently. A molecule that may lie on top of the layer takes almost no room, so one that evaporates slowly can pile up past a layer. A metal complex's saddle is raised as its reactants are, and any other by the mean of its two sides. There are no hydrogen bonds between unlike species, so NH3 and H2O are hindered too much. In 5678 of our rev-vdW-DF2 calculations of a fragment or a saddle in a layer of another, made after this rule was chosen, the mean rise was 0.52 eV, and 0.80 eV by this rule, whose mean error was 0.50 eV (77% of the rises' mean size). 40% of those layers were of O, CO, Cl or F, and 75% on pure metals. A full layer can jam, since a step's products need their whole size in it, which can give a false lack of growth. Growth can be very sensitive to those sizes: making one residue 7% smaller cut one cycle's a hundredfold, and giving fragments that differ only in H their own sizes, in place of one, moved some onsets by over 200 K, in several functionals alike. The model also assumes that H crowds only H, that bare metal atoms crowd only each other, that a co-reactant's own O, N, halogen, Si, B, Al or Zn species crowd only each other (but for O beside a halide or oxide precursor), and that all the rest crowd each other. In DFT's layers those groups do crowd each other. The assumption stands in for a real layer's defects and for reactions on top of it, so the groups' amounts can add up to more than a real face holds. One further run has a single group."}, "checks_against_measurements": ["This model missed our pass mark against published processes (70% of each outcome right, and temperatures within 50 K, better than guessing their median and 75% in order). So did an earlier version, whose cases guided its changes. It ran at its own doses, on flat faces, and is fitted to no case, but wasn't built blind to any. Growth counted, self-limited or not, at any temperature that the paper tried, unless one foreign solid stayed favoured. The figures are rev-vdW-DF2's. Its new cases are too few for a pass. Of 6 processes that grew the metal, it grew it in 3, but all of those are just old cases with one more dose. In 6 that grew an oxide or a nitride, it grew no metal, but nothing else either. For 7 precursors, its temperatures of decomposition were a mean 219 K from the published ones (42% of the absolute temperature; +162 K with its sign), or 120 K (23%; +40 K) if their carbon can become graphite, against 85 K for guessing their median. Many of the published ones are only upper bounds, and one is disputed. On the old cases, which are no test of the changes, it grew the metal in 19 of the 24 that did (RPBE in 4, and rev-vdW-DF2 in 2 if every adsorbate crowds every other), and wrongly in 3 of the 11 that didn't. It was off by 78 K (16%; +58 K) in 18 lowest reported temperatures of growth, against 47 K for guessing, and by 267 K (50%; +255 K) in 8 of decomposition, or 126 K (24%; +37 K) with graphite, against 86 K. Temperatures outside 50 to 650 °C count as those ends, and without graphite 9 of the 15 precursors didn't decompose below 650 °C. Most of the processes that grew the metal burn the ligands of Ru, Rh or Ir, and none confirms the model's growth from a chloride, or of a silicide or an aluminide.", "Against the tabulated enthalpies of 26 whole reactions of 12 precursors (halides, carbonyls and RuO₄), for each molecule of precursor, the mean absolute error was 1.57 eV (47% of the mean size) in rev-vdW-DF2, 1.59 (47%) in r²SCAN+rVV10, 1.94 (57%) in optB88-vdW and 1.76 (52%) in RPBE. Every one was too far uphill in every method, so the methods' spread doesn't show this error. VASP repeated three of them in all but RPBE, and was a further 0.05 to 0.36 eV uphill (2% to 13% of the error). In rev-vdW-DF2, 93 differences between them of over 0.3 eV (5.1 on average) were 15% off, and 95% had the right sign. So rev-vdW-DF2 missed our pass mark (0.5 eV and 15%). For 3 that burn two precursors' ligands, the mean absolute error was 5.53 eV (8.9% of the mean size) in rev-vdW-DF2, 4.46 (7.1%) in r²SCAN+rVV10, 5.67 (9.1%) in optB88-vdW and 4.88 (7.8%) in RPBE. So rev-vdW-DF2 missed our pass mark (the same).", "Against 15 barriers of small molecules on Ru, Rh, Ir and NiAl, derived from measurements (three are those of functionals that match molecular beams, one of them RPBE), the mean absolute error was 0.41 eV (46% of the mean size) in rev-vdW-DF2, 0.50 (55%) in r²SCAN+rVV10, 0.35 (39%) in optB88-vdW and 0.16 (18%) in RPBE. On average rev-vdW-DF2 put the 7 from the gas 0.56 eV (77%) too low, the 5 splittings on the surface 0.29 eV (31%) too low and the 3 recombinations 0.28 eV (22%) too high. In rev-vdW-DF2, 29 differences between them of over 0.2 eV (0.87 on average) were 58% off, and 86% had the right sign. So rev-vdW-DF2 missed our pass mark (0.2 eV and 25%, with differences under 50% off and 85% right in sign). RPBE met it. Trends between faces are barely tested. No measured case had a halogen, a precursor or a large ligand, or was on Mo or a silicide.", "Against 9 binding energies of H, O and small molecules on Ru, Rh and Ir, derived from measurements, the mean absolute error was 0.33 eV (29% of the mean size) in rev-vdW-DF2, 0.49 (43%) in r²SCAN+rVV10, 0.33 (29%) in optB88-vdW and 0.29 (25%) in RPBE. In rev-vdW-DF2, all of them were too strong. RPBE's error is mostly that of NH₃ and two alkanes, which it binds too weakly or not at all. In rev-vdW-DF2, 7 differences between them of over 0.2 eV (0.61 on average) were 25% off, and 100% had the right sign. So rev-vdW-DF2 missed our pass mark (0.2 eV and 25%, with differences under 50% off and 85% right in sign). Trends between faces are barely tested. No measured case had a halogen, a precursor or a large ligand, or was on Mo or a compound."], "this_network": {"fragments": 51, "steps": {"with a saddle": 80, "with no saddle on their lowest proposed path": 2, "with an estimated top": 1}, "layers": 16}, "how_steps_are_given": "Each functional's list is the reaction energy and the barrier (electronic, in eV), and log10 of the rate constant per second at 200, 300 and 400 °C. All are for the bare face, and count from reactants that lie apart, so crowding changes them. A rate is the constant times each reactant's coverage, and a landing's is for one site at its dose's pressure. The bonds and the prefactor are rev-vdW-DF2's, and the prefactor goes with the electronic barrier at 300 °C. The lists of fastest steps rank only scissions, chosen transfers and desorption, and not additions or most other reverse steps, which may be faster.", "cycle": {"simulation": "rev-vdW-DF2's at 75 °C", "outcome": "unlimited growth", "its last cycle's balance for each Ru atom, to two figures, without traces but with side reactions, which an endless supply of gas can make huge": "Ru(CO)5(g) → Ru(s) + 5 CO(g) + 0.059 H2(g)", "route": "One closed route along that cycle's net flows, for one unit of Ru. Others run beside it, so its net reaction needn't be the balance. On balance this route takes up no NH3.", "net": {"reaction": "Ru(CO)5(g) → Ru(s) + 5 CO(g)", "electronic energy, and free energy at 200, 300 and 400 °C with each gas at 1 bar, in eV": {"rev-vdW-DF2": [3.42, 0.5, -0.06, -0.6], "r²SCAN+rVV10": [3.63, 0.71, 0.15, -0.39], "optB88-vdW": [3.33, 0.4, -0.15, -0.7], "RPBE": [3.18, 0.25, -0.3, -0.85]}, "agreement": "The functionals disagree on the sign at 300 °C, where they differ by up to 0.45 eV, or 273% of its mean size.", "by_other_methods": {"about": "Enthalpy at 298 K, partly from measurement. The gases and the solid's free atoms are in each method, in Gaussians, with rev-vdW-DF2's vibrations. The atoms condense by their elements' measured enthalpies of sublimation (CRC Handbook, 2000), and a compound forms from its elements in rev-vdW-DF2. It has no spin–orbit coupling, whose lowering of a heavy atom would put deposition further downhill. No rate or simulation uses it. Against the tabulated enthalpies of 12 reductions of gaseous halides and oxides by H₂, the mean absolute error was 0.46 eV (20% of the mean size) in ωB97M-V, 0.55 (23%) in ωB97M(2) and 0.35 (15%) in CCSD(T). So ωB97M-V missed our pass mark (0.5 eV and 15%). On the 26 reactions by which the slabs' methods were checked, the mean absolute error was 0.72 eV (21% of the mean size) in ωB97M-V, 0.85 (25%) in ωB97M(2) and 0.32 (9.4%) in CCSD(T). On the 3 that burn ligands, the mean absolute error was 1.68 eV (2.7% of the mean size) in ωB97M-V, 1.68 (2.7%) in ωB97M(2) and 0.32 (2.1%) in CCSD(T) (on the 1 that gave a value). No scored case had Rh or Ir.", "enthalpy_at_25_°C_eV": {"CCSD(T)": 1.84, "ωB97M-V": 1.41, "ωB97M(2)": 2.31}}}, "doses": [{"dose": "Ru(CO)5", "sum": "Ru(CO)5(g) → Ru(s) + 5 CO(g)", "steps": [{"step": "Ru(CO)5(g) → Ru(CO)5*", "rev-vdW-DF2": [-4.55, 0.0, 3.7, 3.7, 3.6], "r²SCAN+rVV10": [-5.32, 0.0, 3.7, 3.7, 3.6], "optB88-vdW": [-4.32, 0.0, 3.7, 3.7, 3.6], "RPBE": [-2.15, 0.0, 3.7, 3.7, 3.6]}, {"step": "Ru(CO)5* → Ru(CO)4* + CO*, with no saddle by assumption", "note": "Many starts of Ru(CO)5* fell apart as they relaxed on the learned potential PET-MAD, so the simulation lets it split and rejoin with no saddle, beside any path that has one. DFT didn't test that.", "reaction_energy_eV": {"rev-vdW-DF2": -0.22, "r²SCAN+rVV10": -0.18, "optB88-vdW": -0.19, "RPBE": -0.45}}, {"step": "Ru(CO)4* → Ru(CO)3* + CO*", "rev-vdW-DF2": [-0.49, 0.24, 11.0, 11.5, 11.9], "r²SCAN+rVV10": [-0.46, 0.36, 9.8, 10.5, 11.0], "optB88-vdW": [-0.59, 0.1, 12.5, 12.8, 12.9], "RPBE": [-0.72, 0.0, 13.0, 13.1, 13.1], "bonds_at_the_saddle": "Ru–O 2.75 Å", "log10_prefactor": 13.6}, {"step": "Ru(CO)3* → Ru(CO)2* + CO*", "note": "Its top isn't a converged saddle, but is held where a learned potential's was.", "rev-vdW-DF2": [-0.11, 0.21, 11.0, 11.3, 11.6], "r²SCAN+rVV10": [-0.18, 0.24, 10.7, 11.1, 11.4], "optB88-vdW": [-0.08, 0.23, 10.8, 11.2, 11.5], "RPBE": [-0.05, 0.26, 10.4, 10.9, 11.2], "log10_prefactor": 13.2}, {"step": "Ru(CO)2* → Ru(CO)* + CO*", "rev-vdW-DF2": [0.18, 0.41, 9.1, 9.9, 10.5], "r²SCAN+rVV10": [0.25, 0.51, 8.0, 9.0, 9.7], "optB88-vdW": [0.07, 0.33, 10.0, 10.6, 11.1], "RPBE": [-0.23, 0.13, 12.1, 12.4, 12.6], "bonds_at_the_saddle": "Ru–O 3.27 Å", "log10_prefactor": 13.5}, {"step": "Ru(CO)* → Ru* + CO*", "rev-vdW-DF2": [-0.19, 0.27, 10.0, 10.5, 10.9], "r²SCAN+rVV10": [-0.21, 0.27, 9.9, 10.5, 10.8], "optB88-vdW": [-0.22, 0.26, 10.1, 10.5, 10.9], "RPBE": [-0.22, 0.31, 9.6, 10.2, 10.6], "bonds_at_the_saddle": "Ru–C 2.84 Å", "log10_prefactor": 12.9}, {"step": "CO* → CO(g)", "times": "5", "rev-vdW-DF2": [2.03, 2.03, -5.3, -1.7, 0.8], "r²SCAN+rVV10": [2.22, 2.22, -7.3, -3.4, -0.6], "optB88-vdW": [1.99, 1.99, -4.8, -1.3, 1.1], "RPBE": [1.65, 1.65, -1.2, 1.7, 3.7], "log10_prefactor": 16.2}, {"step": "Ru* → Ru(s)", "reaction_energy_eV": {"rev-vdW-DF2": -1.34, "r²SCAN+rVV10": -1.37, "optB88-vdW": -1.26, "RPBE": -1.24}}]}]}, "competing_reactions": {"fastest_steps_of_each_reactant_and_ligand": {"Ru(CO)5*": [{"step": "Ru(CO)5* → Ru(CO)4* + CO*", "rev-vdW-DF2": [-0.22, 0.04, 12.5, 12.6, 12.6], "r²SCAN+rVV10": [-0.18, 0.08, 12.0, 12.2, 12.3], "optB88-vdW": [-0.19, 0.01, 12.8, 12.8, 12.8], "RPBE": [-0.45, 0.0, 13.0, 13.1, 13.1], "bonds_at_the_saddle": "Ru–O 2.89 Å", "log10_prefactor": 12.9}, {"step": "Ru(CO)5* → Ru(CO)5(g)", "rev-vdW-DF2": [4.55, 4.55, -28.8, -20.4, -14.5], "r²SCAN+rVV10": [5.32, 5.32, -37.0, -27.1, -20.2], "optB88-vdW": [4.32, 4.32, -26.4, -18.4, -12.8], "RPBE": [2.15, 2.15, -3.3, 0.7, 3.5], "log10_prefactor": 19.6}], "NH3*": [{"step": "NH3* → NH3(g)", "rev-vdW-DF2": [1.19, 1.19, 3.7, 5.6, 7.0], "r²SCAN+rVV10": [1.3, 1.3, 2.4, 4.6, 6.1], "optB88-vdW": [1.17, 1.17, 3.9, 5.8, 7.2], "RPBE": [0.64, 0.64, 9.5, 10.4, 11.1], "log10_prefactor": 16.1}, {"step": "NH3* + O* → NH2* + OH*", "rev-vdW-DF2": [0.55, 1.15, 1.0, 3.0, 4.4], "r²SCAN+rVV10": [0.57, 1.22, 0.3, 2.4, 3.9], "optB88-vdW": [0.58, 1.14, 1.1, 3.1, 4.5], "RPBE": [0.66, 1.13, 1.2, 3.2, 4.6], "bonds_at_the_saddle": "N–H 2.07 Å, H–O 0.99 Å", "log10_prefactor": 13.1}, {"step": "NH3* → NH2* + H*", "rev-vdW-DF2": [-0.18, 1.21, 1.0, 3.0, 4.4], "r²SCAN+rVV10": [-0.24, 1.24, 0.7, 2.8, 4.2], "optB88-vdW": [-0.12, 1.27, 0.4, 2.5, 3.9], "RPBE": [-0.01, 1.36, -0.6, 1.7, 3.2], "bonds_at_the_saddle": "N–H 1.42 Å", "log10_prefactor": 13.7}], "CO*": [{"step": "CO* → CO(g)", "values": "as above"}, {"step": "CO* → C* + O*", "rev-vdW-DF2": [-0.25, 2.03, -8.7, -5.1, -2.5], "r²SCAN+rVV10": [-0.44, 2.07, -9.1, -5.4, -2.8], "optB88-vdW": [-0.18, 2.13, -9.8, -5.9, -3.2], "RPBE": [0.21, 2.42, -12.9, -8.5, -5.4], "bonds_at_the_saddle": "C–O 1.77 Å", "log10_prefactor": 12.8}]}, "the_precursor_alone": {"about": "One dose and purge of the precursor on the clean face at 400 °C, in rev-vdW-DF2's simulation.", "gases_given_off_less_taken_up_per_nm2": {"CO(g)": 650000, "Ru(CO)5(g)": -130000}, "left_on_each_nm2": {}, "one_of_its_routes": "Ru(CO)5(g) → Ru(s) + 5 CO(g)", "steps": [{"step": "Ru(CO)5(g) → Ru(CO)5*", "values": "as above"}, {"step": "Ru(CO)5* → Ru(CO)4* + CO*, with no saddle by assumption", "values": "as above"}, {"step": "Ru(CO)4* → Ru(CO)3* + CO*", "values": "as above"}, {"step": "Ru(CO)3* → Ru(CO)2* + CO*", "values": "as above"}, {"step": "Ru(CO)2* → Ru(CO)* + CO*", "values": "as above"}, {"step": "Ru(CO)* → Ru* + CO*", "values": "as above"}, {"step": "CO* → CO(g)", "times": "5", "values": "as above"}, {"step": "Ru* → Ru(s)", "values": "as above"}]}, "by_thermodynamics": {"about": "Each reactant's most favourable overall reaction by itself or with the film, whatever its rate, among the calculated solids and this network's gases, by rev-vdW-DF2's free energy at 300 °C.", "Ru(CO)5": {"reaction": "Ru(CO)5(g) → Ru(s) + 5/2 C(s) + 5/2 CO2(g)", "electronic energy, and free energy at 200, 300 and 400 °C with each gas at 1 bar, in eV": {"rev-vdW-DF2": [-2.92, -3.33, -3.42, -3.5], "r²SCAN+rVV10": [-3.01, -3.42, -3.51, -3.6], "optB88-vdW": [-2.74, -3.15, -3.24, -3.33], "RPBE": [-2.17, -2.57, -2.67, -2.75]}, "agreement": "The functionals agree on the sign at 300 °C, where they differ by up to 0.84 eV, or 26% of its mean size."}, "NH3": {"reaction": "NH3(g) → 3/2 H2(g) + 1/2 N2(g)", "electronic energy, and free energy at 200, 300 and 400 °C with each gas at 1 bar, in eV": {"rev-vdW-DF2": [0.84, -0.01, -0.12, -0.24], "r²SCAN+rVV10": [0.99, 0.14, 0.03, -0.09], "optB88-vdW": [0.77, -0.08, -0.19, -0.31], "RPBE": [0.8, -0.05, -0.16, -0.28]}, "agreement": "The functionals disagree on the sign at 300 °C, where they differ by up to 0.22 eV, or 176% of its mean size."}}, "decomposition_in_the_gas": {"method": "Single points in Gaussian bases in our DFT code, on PBE0-D3(BJ) structures, for the single steps that a search with the learned potential OrbMol-v2 found likeliest. Saddles have transition-state theory's rates, and bonds that break without one a ceiling, from rejoining at every collision. The rates are for 10 Pa of the vapour in 100 Pa of N2, and are forward ones alone, so less is lost where the products rejoin. Surfaces, chains and routes of several steps aren't counted, and can be far faster. Against 5 measured rates of silanes' and aluminium alkyls' eliminations at high pressure, the rates were off by a mean factor of 18.1 in ωB97M-V, 19.8 in PBE0-D3(BJ) and 86.0 in r²SCAN-D4. As free-energy barriers, in ωB97M-V, 8 differences between them of over 0.2 eV (0.68 on average) were 29% off, and 100% had the right sign. So ωB97M-V missed our pass mark (tenfold, with differences under 50% off and 85% right in sign). No transition metal's rate was checked, nor the slowing at low pressure. These rates aren't in the simulation.", "Ru(CO)5": {"fastest_at_400_°C": "Ru(CO)5 → Ru(CO)4 + CO", "log10 of a ceiling on the calculated channels' forward rate per second at 200, 300 and 400 °C": {"ωB97M-V": [3.6, 5.0, 5.8], "PBE0-D3(BJ)": [2.6, 4.4, 5.4], "r²SCAN-D4": [2.2, 4.2, 5.2], "ωB97M(2)": [2.8, 4.5, 5.4], "CCSD(T)": [3.7, 5.1, 5.8]}}, "NH3": {"fastest_at_400_°C": "NH3 → NH2 + H", "log10 of a ceiling on the calculated channels' forward rate per second at 200, 300 and 400 °C": {"ωB97M-V": [-38.2, -29.6, -23.6], "PBE0-D3(BJ)": [-36.8, -28.6, -22.7], "r²SCAN-D4": [-36.3, -28.1, -22.3], "ωB97M(2)": [-38.4, -29.8, -23.8], "CCSD(T)": [-37.9, -29.4, -23.5]}}}}, "simulated_growth": {"about": "Simulated every 25 °C. Growth is the metal's atoms a nm² in the last cycle, and counts from 0.15. It's unlimited, as in chemical vapour deposition, if it's over 30 or if a dose of the precursor by itself still deposits over a quarter as much after 200 to 1,900 s of it, on the shared steps, which lack any traps or routes that this cycle's add. That deposit may then still be changing, by tenfold or more. What one reactant deposits otherwise is named at about that share, and etching is a net loss of the metal. Such rates assume an endless supply of gas. Self-limited growth needn't be saturated, since the cycle may clear the residues that stop a reactant by itself. A window is where growth is self-limited, the metal's share of the deposit is within 9 at.% of the film's, the precursor doesn't go on depositing with its residues, and no foreign solid is named. One is named only if it's favoured at the end of every dose (in unlimited growth, of the precursor's), among the elements and the incomplete set of compounds, nearly all binary, that were calculated. The face also has to hold over one atom a nm² of each of its foreign elements, even if only in whole ligands, so a solid may be favoured within a window too. Of several, the one that gains most for each of its atoms is named, though another may be more stable. All four functionals put every checked deposition from a halide, a carbonyl or RuO4 too far uphill, by about half of its enthalpy's mean size, so a lack of growth, or etching, may be false even where they agree.", "doubt": "The precursor's carbon has no sink in the model's main runs, so any that stays shuts the face, and limits the growth by assumption. A lack of deposition by the precursor alone, or a window's upper end, is therefore no sign that it's stable. In the other limit, if its carbon can also become graphite with no barrier, which may be too easy, the precursor alone first goes on depositing at 75 °C in rev-vdW-DF2. Only bare C atoms and chains become graphite, so any other fragments can jam the face, and delay that by over 100 K.", "rev-vdW-DF2": {"outcomes": {"50 °C": "no growth of Ru", "75 to 250 °C": "unlimited growth", "275 to 300 °C": "unlimited growth, with solid C favoured", "325 to 350 °C": "unlimited growth", "375 to 650 °C": "unlimited growth, with solid C favoured"}, "°C": [100, 150, 200, 250, 300, 350, 400], "Ru in a cycle": [3.2, 57, 1500, 20000, 130000, 140000, 130000], "Ru from the precursor alone, with no sink for its carbon": [3.2, 57, 1500, 20000, 130000, 140000, 130000], "Ru from the precursor alone, if its residues can form solids, and its carbon graphite, with no barrier": [3.2, 57, 1500, 20000, 130000, 140000, 130000], "C left in broken ligands by its first dose": [0, 0, 0, 0, 0, 0, 0], "at_50_°C_where_the_cycles_give_no_growth": {"left_on_each_nm2": {"NH3*": 4.8, "Ru(CO)5*": 2.6, "CO*": 1.4, "H*": 1.0}, "most_limiting_step": "CO* → CO(g), in the dose and purge of Ru(CO)5. Its barrier on the bare face is 2.03 eV. Made ten times faster both ways, it raises the growth a few cycles later from 0.097 to 0.29, the most of 5 tried that pile up no residue. Over the last 20 of 200 more cycles the mean growth is 0.29 with that haste, and 0.097 without."}}, "r²SCAN+rVV10": {"outcomes": {"50 to 75 °C": "no growth of Ru", "100 to 275 °C": "unlimited growth", "300 to 650 °C": "unlimited growth, with solid C favoured"}, "°C": [100, 150, 200, 250, 300, 350, 400], "Ru in a cycle": [0.16, 5.2, 100, 2000, 22000, 130000, 130000], "Ru from the precursor alone, with no sink for its carbon": [0.066, 5.2, 100, 2000, 22000, 130000, 130000], "Ru from the precursor alone, if its residues can form solids, and its carbon graphite, with no barrier": [0.066, 5.2, 100, 2000, 22000, 130000, 130000], "C left in broken ligands by its first dose": [0, 0, 0, 0, 0, 0, 0.009], "at_75_°C_where_the_cycles_give_no_growth": {"left_on_each_nm2": {"H*": 5.2, "Ru(CO)5*": 3.2, "NH3*": 2.4, "N*": 1.8}, "most_limiting_step": "CO* → CO(g), in the dose and purge of Ru(CO)5. Its barrier on the bare face is 2.22 eV. Made ten times faster both ways, it raises the growth a few cycles later from 0.017 to 0.047, the most of 11 tried that pile up no residue. Over the last 20 of 200 more cycles the mean growth is 0.047 with that haste, and 0.017 without."}}, "optB88-vdW": {"outcomes": {"50 to 450 °C": "unlimited growth", "475 to 650 °C": "unlimited growth, with solid C favoured"}, "°C": [100, 150, 200, 250, 300, 350, 400], "Ru in a cycle": [5.5, 210, 4700, 50000, 140000, 140000, 130000], "Ru from the precursor alone, with no sink for its carbon": [5.5, 210, 4700, 50000, 140000, 140000, 130000], "Ru from the precursor alone, if its residues can form solids, and its carbon graphite, with no barrier": [5.5, 210, 4700, 50000, 140000, 140000, 130000], "C left in broken ligands by its first dose": [0, 0, 0, 0, 0, 0, 0]}, "RPBE": {"outcomes": {"50 to 650 °C": "unlimited growth"}, "°C": [100, 150, 200, 250, 300, 350, 400], "Ru in a cycle": [770, 15000, 130000, 150000, 140000, 140000, 130000], "Ru from the precursor alone, with no sink for its carbon": [770, 15000, 130000, 150000, 140000, 140000, 130000], "Ru from the precursor alone, if its residues can form solids, and its carbon graphite, with no barrier": [770, 15000, 130000, 150000, 140000, 140000, 130000], "C left in broken ligands by its first dose": [0, 0, 0, 0, 0, 0, 0]}, "rev-vdW-DF2, if every adsorbate crowds every other": {"50 °C": "no growth of Ru", "75 to 650 °C": "unlimited growth"}}, "one_simulated_cycle": {"about": "Cycle 100 of rev-vdW-DF2's simulation at 75 °C, on each nm². Only the largest amounts are given.", "doses": [{"dose": "Ru(CO)5", "gases_given_off_less_taken_up": {"CO(g)": 4.7, "Ru(CO)5(g)": -1.1, "H2(g)": 0.021}, "left_after_its_purge": {"N*": 4.8, "H*": 3.9, "CO*": 3.0, "Ru(CO)5*": 2.1, "NH*": 0.31, "Ru(CO)4*": 0.13}}, {"dose": "NH3", "gases_given_off_less_taken_up": {"CO(g)": 0.62, "NH3(g)": -0.044, "H2(g)": 0.042, "Ru(CO)5(g)": 0.038}, "left_after_its_purge": {"CO*": 5.0, "N*": 4.8, "H*": 3.9, "Ru(CO)5*": 1.5, "NH*": 0.36, "Ru(CO)4*": 0.14}}], "atoms_still_piling_up_in_each_cycle": {"N": 0.044, "H": 0.008}}, "simulated_window_up_to_400_°C": {"rev-vdW-DF2": "none", "r²SCAN+rVV10": "none", "optB88-vdW": "none", "RPBE": "none", "agreement": "No functional has one.", "rev-vdW-DF2, if every adsorbate crowds every other": "none"}}